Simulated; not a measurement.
{"title": "The residual resistivity of Cu (fcc) with S on sites of Cu, 5.8 for each 100 of all its sites", "composition, at.%": {"Cu": 94.2, "S": 5.8}, "the perfect crystal": "Cu (fcc), Fm-3m (225)", "series": ["The residual resistivity of Cu (fcc) with S on sites of Cu", "The residual resistivity of Cu (fcc) with defects, about 6 for each 100 of all the crystal's sites", "The residual resistivity of metals with S on sites of the host, about 6 for each 100 of all the crystal's sites"], "method": "The Kubo–Greenwood formula, summed by our own script on the levels and velocities of plane-wave PAW DFT in VASP 6.6.1, in r²SCAN, PBEsol and LDA, all on structures that PBEsol relaxed at 400 eV on 2×2×2 k-points. Each method has one self-consistent run on each cell, on 8 other inequivalent k-points, at 400 eV, with a Gaussian smearing of 0.1 eV and the PBE PAW datasets S and Cu. The runs have no spin, and no moments were tried. A periodic cell conducts perfectly by itself, so each one's conductivity, as a mean over directions, was summed with an added scattering rate η of 0.1 to 0.5 eV (a Lorentzian's half width), and fitted to 1/(ρ + aη) + cη. The result is the cells' mean ρ, and the extrapolation is our own. The atoms are at rest, so it leaves out phonons, as well as grain boundaries, surfaces, spin–orbit coupling and localisation beyond the cell.", "structures found by": "Three supercells of different shapes each had 208 Cu sites. In each, 12 random Cu atoms were replaced by S. Each cell was shaken and relaxed on the learned potential PET-MAD, and PBEsol then relaxed its atoms and its cell. The disorder is frozen in, and wasn't annealed. We didn't calculate whether the crystal would hold so much, or would hold it in this form, so a real film may instead have other defects, clusters or a second phase.", "our tests": "We compared about 680 of our results with about 3 defects for each 100 sites, in PBEsol, with the dilute limit by another method and program, which they needn't match exactly. In hosts with ample carriers, about 530 defects with no spin gave a median of 0.99 times that limit, with four fifths between 0.78 and 1.22 times, and all between 0.3 and 2.5. Another 70 weak scatterers, whose limit is under 5 µΩ·cm, gave 0.8 to 2.3 times, and 34 that were run with spin 0.2 to 1.9. In semimetals and other hosts with few carriers, 46 gave 0.1 to 3.3 times. That leaves out the cases that we call unresolved and ten whose guests lay in another place, and no larger amount was compared. The functionals share these errors, so their spread is no bound on them.", "lab check": "This method narrowly passed its lab check on crystals. r²SCAN (or PBEsol, for three with moments) was off by a factor of 1.32 on average, where our limit for passing is 1.35, against the measured residual resistivities of 21 crystals with 2 to 26% of vacancies or solutes. It gave 0.6 to 1.3 times the measured value, but 3.5 times for one nitride whose perfect crystal is unstable. It put in the right order all ten pairs that differ only in amount, and whose measured values differ by over 20%. None had interstitials or exchanged atoms, and none was of NiAl, TiN, Ru, Mo, Rh or Ir.", "results": {"r²SCAN": {"the residual resistivity, in µΩ·cm": 52.5, "the same from each cell alone, µΩ·cm": [54.1, 55.1, 48.3], "the same from η of 0.2 to 0.6 eV, µΩ·cm": 53.1, "the same for the perfect crystal, which should give zero, µΩ·cm": 0.0, "states at the Fermi level, per eV and atom": 0.27, "the perfect crystal's states there": 0.29}, "PBEsol": {"the residual resistivity, in µΩ·cm": 50.7, "the same from each cell alone, µΩ·cm": [51.7, 53.8, 46.7], "the same from η of 0.2 to 0.6 eV, µΩ·cm": 51.3, "the same for the perfect crystal, which should give zero, µΩ·cm": 0.0, "states at the Fermi level, per eV and atom": 0.29, "the perfect crystal's states there": 0.31}, "LDA": {"the residual resistivity, in µΩ·cm": 50.6, "the same from each cell alone, µΩ·cm": [51.5, 53.7, 46.5], "the same from η of 0.2 to 0.6 eV, µΩ·cm": 51.1, "the same for the perfect crystal, which should give zero, µΩ·cm": 0.0, "states at the Fermi level, per eV and atom": 0.28, "the perfect crystal's states there": 0.31}}, "the methods' range, as % of their mean": 4, "the resistivity over the number of defects for each 100 of all the sites, µΩ·cm": {"r²SCAN": 9.1, "PBEsol": 8.8, "LDA": 8.8}, "each element's rough share of the states at the Fermi level within the atoms' spheres, in r²SCAN, %": {"Cu": 95, "S": 5}, "the relaxed cells, in PBEsol": {"density, g/cm³": 8.91, "the perfect crystal's density, g/cm³": 9.37, "swelling over the perfect crystal with as many sites, % by volume (unsure by 0.5 points or more)": 2.1, "the largest principal strain of any cell against the perfect crystal, at equal volumes, % (unsure by up to 2 points)": 0.4, "rms move of the atoms from their sites, Å": 0.07, "shortest and typical distance from an atom of the first element to the nearest of the second, Å": {"S–S": [3.02, 3.37], "S–Cu": [2.27, 2.39], "Cu–Cu": [2.44, 2.5]}}, "the first cell": {"vectors, Å": [[3.604, -8.958, 8.934], [3.575, -7.16, -10.703], [12.582, 5.38, 0.017]], "atoms, Å": [["S", 16.09, -10.67, -1.77], ["S", 8.81, -7.18, -5.33], ["S", 10.48, -10.72, -0.22], ["S", 14.56, -7.13, 0.04], ["S", 12.87, -10.53, 1.79], ["S", 7.16, -3.88, -6.95], ["S", 5.37, -9.01, -3.56], ["S", 14.33, 0.11, -3.57], ["S", 14.44, -0.07, 0.0], ["S", 7.07, -1.81, -1.79], ["S", 6.94, -3.57, 3.55], ["S", 9.28, -3.57, 5.49], ["Cu", 16.15, -3.58, -8.92], ["Cu", 16.16, -5.38, -7.13], ["Cu", 16.16, -7.16, -5.34], ["Cu", 14.41, -10.76, -3.51], ["Cu", 16.18, -8.93, -3.56], ["Cu", 17.96, -7.18, -3.56], ["Cu", 14.34, -12.57, -1.74], ["Cu", 17.99, -8.94, -1.76], ["Cu", 10.76, -5.36, -8.9], ["Cu", 12.59, -3.59, -8.9], ["Cu", 14.41, -1.79, -8.89], ["Cu", 8.92, -8.92, -7.15], ["Cu", 10.79, -7.14, -7.13], ["Cu", 12.59, -5.36, -7.13], ["Cu", 14.38, -3.58, -7.13], ["Cu", 8.93, -10.77, -5.34], ["Cu", 10.8, -8.96, -5.36], ["Cu", 12.58, -7.13, -5.35], ["Cu", 14.37, -5.37, -5.34], ["Cu", 16.13, -3.59, -5.35], ["Cu", 8.97, -12.55, -3.59], ["Cu", 10.76, -10.75, -3.58], ["Cu", 12.56, -8.93, -3.54], ["Cu", 14.37, -7.15, -3.57], ["Cu", 16.14, -5.39, -3.55], ["Cu", 8.96, -14.32, -1.78], ["Cu", 10.77, -12.55, -1.8], ["Cu", 12.55, -10.75, -1.75], ["Cu", 14.34, -8.92, -1.78], ["Cu", 16.2, -7.13, -1.78], ["Cu", 14.4, -10.77, 0.02], ["Cu", 16.22, -8.96, 0.04], ["Cu", 18.0, -7.15, 0.02], ["Cu", 5.36, -7.15, -8.93], ["Cu", 7.16, -5.38, -8.93], ["Cu", 8.95, -3.57, -8.89], ["Cu", 5.34, -8.96, -7.16], ["Cu", 7.11, -7.2, -7.16], ["Cu", 9.0, -5.39, -7.12], ["Cu", 10.8, -3.6, -7.12], ["Cu", 12.63, -1.79, -7.1], ["Cu", 14.38, 0.01, -7.13], ["Cu", 5.35, -10.77, -5.37], ["Cu", 7.13, -8.99, -5.37], ["Cu", 10.81, -5.33, -5.33], ["Cu", 12.59, -3.57, -5.33], ["Cu", 14.39, -1.81, -5.33], ["Cu", 7.19, -10.77, -3.58], ["Cu", 9.0, -8.95, -3.57], ["Cu", 10.78, -7.16, -3.57], ["Cu", 12.57, -5.38, -3.55], ["Cu", 14.35, -3.6, -3.54], ["Cu", 7.16, -12.55, -1.8], ["Cu", 8.9, -10.74, -1.85], ["Cu", 10.78, -8.93, -1.77], ["Cu", 12.54, -7.15, -1.78], ["Cu", 14.36, -5.37, -1.77], ["Cu", 16.15, -3.58, -1.73], ["Cu", 7.18, -14.33, 0.01], ["Cu", 8.91, -12.56, -0.02], ["Cu", 12.59, -8.9, 0.01], ["Cu", 16.22, -5.34, 0.03], ["Cu", 14.47, -8.9, 1.86], ["Cu", 16.24, -7.15, 1.85], ["Cu", 3.58, -7.16, -7.13], ["Cu", 5.34, -5.37, -7.13], ["Cu", 5.32, -7.16, -5.34], ["Cu", 7.14, -5.41, -5.27], ["Cu", 9.0, -3.58, -5.3], ["Cu", 10.81, -1.79, -5.31], ["Cu", 12.6, 0.01, -5.31], ["Cu", 7.17, -7.16, -3.53], ["Cu", 9.0, -5.35, -3.52], ["Cu", 10.78, -3.58, -3.55], ["Cu", 12.56, -1.82, -3.54], ["Cu", 5.4, -10.75, -1.78], ["Cu", 7.19, -8.93, -1.76], ["Cu", 8.99, -7.16, -1.75], ["Cu", 10.78, -5.38, -1.77], ["Cu", 12.57, -3.59, -1.75], ["Cu", 14.36, -1.84, -1.76], ["Cu", 7.15, -10.74, 0.01], ["Cu", 8.96, -8.92, 0.03], ["Cu", 10.78, -7.13, 0.03], ["Cu", 12.55, -5.36, 0.03], ["Cu", 14.37, -3.6, 0.04], ["Cu", 7.16, -12.52, 1.8], ["Cu", 8.98, -10.74, 1.78], ["Cu", 10.79, -8.92, 1.79], ["Cu", 12.57, -7.12, 1.83], ["Cu", 14.39, -5.37, 1.83], ["Cu", 16.18, -3.58, 1.81], ["Cu", 12.59, -8.94, 3.61], ["Cu", 14.4, -7.15, 3.64], ["Cu", 16.19, -5.36, 3.61], ["Cu", 3.59, -5.36, -5.34], ["Cu", 5.36, -3.55, -5.32], ["Cu", 7.19, -1.78, -5.36], ["Cu", 3.57, -7.17, -3.53], ["Cu", 5.38, -5.35, -3.54], ["Cu", 7.2, -3.58, -3.53], ["Cu", 9.0, -1.79, -3.54], ["Cu", 10.76, 0.0, -3.54], ["Cu", 12.56, 1.83, -3.53], ["Cu", 5.38, -7.15, -1.75], ["Cu", 7.19, -5.39, -1.77], ["Cu", 9.02, -3.59, -1.75], ["Cu", 10.8, -1.79, -1.75], ["Cu", 12.54, 0.0, -1.77], ["Cu", 5.4, -8.95, 0.03], ["Cu", 7.19, -7.17, 0.02], ["Cu", 8.97, -5.36, 0.02], ["Cu", 10.77, -3.59, 0.02], ["Cu", 12.56, -1.81, 0.03], ["Cu", 5.4, -10.73, 1.82], ["Cu", 7.19, -8.95, 1.81], ["Cu", 8.99, -7.16, 1.8], ["Cu", 10.78, -5.36, 1.82], ["Cu", 12.58, -3.59, 1.81], ["Cu", 14.37, -1.81, 1.82], ["Cu", 7.21, -10.73, 3.58], ["Cu", 9.02, -8.97, 3.56], ["Cu", 10.79, -7.17, 3.59], ["Cu", 12.6, -5.37, 3.59], ["Cu", 14.39, -3.58, 3.58], ["Cu", 12.59, -7.17, 5.38], ["Cu", 14.38, -5.36, 5.39], ["Cu", 16.17, -3.57, 5.37], ["Cu", 5.41, -12.5, 3.59], ["Cu", 3.61, -3.54, -3.55], ["Cu", 5.37, -1.76, -3.58], ["Cu", 7.2, 0.02, -3.58], ["Cu", 3.63, -5.37, -1.76], ["Cu", 5.36, -3.59, -1.77], ["Cu", 8.99, 0.01, -1.76], ["Cu", 10.78, 1.8, -1.76], ["Cu", 12.58, 3.6, -1.77], ["Cu", 3.61, -7.19, 0.01], ["Cu", 5.42, -5.37, 0.02], ["Cu", 7.19, -3.57, 0.01], ["Cu", 9.0, -1.79, 0.04], ["Cu", 10.77, 0.0, 0.02], ["Cu", 12.56, 1.81, 0.0], ["Cu", 5.39, -7.17, 1.8], ["Cu", 7.2, -5.39, 1.79], ["Cu", 8.99, -3.58, 1.78], ["Cu", 10.79, -1.8, 1.81], ["Cu", 12.56, 0.0, 1.8], ["Cu", 5.4, -8.94, 3.58], ["Cu", 7.2, -7.18, 3.58], ["Cu", 9.01, -5.4, 3.59], ["Cu", 10.81, -3.58, 3.57], ["Cu", 12.59, -1.79, 3.58], ["Cu", 14.37, -0.01, 3.59], ["Cu", 5.4, -10.7, 5.36], ["Cu", 7.2, -8.94, 5.37], ["Cu", 9.0, -7.19, 5.36], ["Cu", 10.83, -5.41, 5.38], ["Cu", 12.63, -3.59, 5.36], ["Cu", 14.38, -1.8, 5.37], ["Cu", 10.8, -7.16, 7.17], ["Cu", 12.61, -5.4, 7.16], ["Cu", 14.41, -3.58, 7.15], ["Cu", 1.8, -3.52, -1.77], ["Cu", 3.57, -1.76, -1.77], ["Cu", 5.38, 0.03, -1.77], ["Cu", 3.61, -3.56, 0.01], ["Cu", 5.37, -1.77, 0.03], ["Cu", 7.19, 0.02, 0.03], ["Cu", 8.98, 1.78, 0.02], ["Cu", 10.79, 3.58, 0.02], ["Cu", 3.59, -5.38, 1.8], ["Cu", 5.36, -3.58, 1.77], ["Cu", 7.2, -1.77, 1.81], ["Cu", 8.99, 0.0, 1.8], ["Cu", 10.79, 1.79, 1.79], ["Cu", 3.59, -7.18, 3.57], ["Cu", 5.36, -5.42, 3.57], ["Cu", 9.02, -1.76, 3.57], ["Cu", 10.79, 0.01, 3.57], ["Cu", 5.38, -7.17, 5.35], ["Cu", 7.18, -5.42, 5.35], ["Cu", 10.83, -1.76, 5.37], ["Cu", 5.39, -8.93, 7.14], ["Cu", 7.19, -7.16, 7.14], ["Cu", 8.98, -5.39, 7.15], ["Cu", 1.78, -1.76, 0.0], ["Cu", 3.58, 0.03, 0.0], ["Cu", 5.38, 1.81, 0.01], ["Cu", 1.77, -3.58, 1.78], ["Cu", 3.57, -1.79, 1.76], ["Cu", 5.39, 0.01, 1.78], ["Cu", 3.54, -3.59, 3.55], ["Cu", 3.58, -5.39, 5.34], ["Cu", 3.59, -7.18, 7.13], ["Cu", 3.61, -8.95, 8.93]]}, "run_times": ["relaxations with the learned potential PET-MAD, and not DFT, 4 runs (208 atoms): 38 to 46 s each on 4 vCPUs (AMD EPYC).", "PBEsol relaxation, in VASP, 6 runs (208 atoms): 903 to 10,307 s each on 32 vCPUs (AMD EPYC, Intel Xeon).", "r²SCAN single point with optical matrix elements, in VASP, 6 runs (208 atoms): 2,275 to 5,519 s each on 32 vCPUs (AMD EPYC, Intel Xeon).", "PBEsol single point with optical matrix elements, in VASP, 6 runs (208 atoms): 2,152 to 3,401 s each on 32 vCPUs (AMD EPYC, Intel Xeon).", "LDA single point with optical matrix elements, in VASP, 6 runs (208 atoms): 2,278 to 4,040 s each on 32 vCPUs (AMD EPYC, Intel Xeon)."]}